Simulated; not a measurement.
{"title": "The resistivity that dilute Cl adds to RuSi (CsCl type)", "method": "Plane-wave PAW DFT in our DFT code, at 570 eV with a Fermi–Dirac smearing of 0.1 eV. In a small cell of 64 sites, r²SCAN relaxed each defect from one or more shaken starts with no symmetry, and the lowest end was searched for lower electronic and magnetic states in each functional but LAK, which is run without spin, and only where r²SCAN finds no moment. A moment that gains under 0.01 eV is dropped. That form, and up to two within 0.2 eV of it, were then relaxed with their symmetry held in a large cell of 216 sites at the crystal's own lattice, which chose between them. The resistivity is that of a lone defect in the infinite metal, to all orders in the large cell's self-consistent potential (on 3×3×3 k-points), and is averaged over its equivalent sites and orientations. One at.% is one defect for each 100 of the crystal's atoms. PBEsol, RPBE and LAK take the same structure, scaled to their own volume of the crystal. It's the cold, dilute limit, with no phonons, clusters or Kondo effect, and with no spin–orbit coupling unless that is named.", "our tests": "In our r²SCAN tests on about ten symmetric defects in six good metals, a denser mesh or a smearing of 0.04 eV changed the resistivity by at most 2%, and a cell of half the size by at most 4% (or 5% for one very weak scatterer). On 28 impurities' places, about twice as many fresh starts of the same kinds found nothing lower by more than about 0.01 eV, but other kinds of start often did. The functionals' spread is no bound on the error. Every guest between the sites also had a separate search, which began with it in a host atom's place. That found a lower form for about one in twelve, all in compounds, and their records give that form or tell of it. About half of all the guests between the sites also had a wider search in VASP, which led to a form lower than ours for about 4% of them, so some of the rest probably have one too. Where H, B, C, N, O, F, P, S, Cl or Ar stands for a host atom, it was also searched from farther off that site. That found a lower form or pair at about one site in five, as their records say. Other guests had that search only in a few roomy hosts. About 600 of the searched sites also had a wider search in VASP, which led to a still lower form or pair at about 4% of them, so some of the rest probably have one too.", "lab check": "This method passed its lab check on elemental metals. The main method differed from the measured residual resistivities of 67 solutes and vacancies, in 12 elemental metals, by 30% on average, where our limit for passing is 35%. The 6 vacancies were off by a factor of 1.6 on average (5 too high), and the 12 solutes in cobalt by a factor of 1.6 on average (11 too low). The worst was a magnetic solute, too low by a factor of 4.9 in r²SCAN, but within a quarter in three other functionals. The main method differed from 6 less certain values, among them Ru's only two, by a factor of 2.3 on average. We found no measurement for Rh, Ir or a compound.", "host": {"formula": "RuSi", "structure": "CsCl type", "space group": "Pm-3m (221)", "a, b and c in r²SCAN, Å": [2.914, 2.914, 2.914]}, "defects": [{"defect": "Cl between the sites", "the added resistivity in the dilute limit, in µΩ·cm per at.%, as a mean over directions": {"r²SCAN": 25.5, "PBEsol": 23.2, "RPBE": 23.5, "LAK": 25.9}, "the methods' range, as % of their mean": 11, "that resistivity from the small cell, in r²SCAN": {"relaxed": 19.1}, "the relaxed defect, in r²SCAN": {"nearest atoms' distances from it, Å (and those of their sites in the perfect crystal)": ["2 Si at 2.11 (1.46)", "4 Ru at 2.42 (2.06)"], "largest move of a host atom, Å": 0.65, "swelling of the crystal at a fixed number of sites, Å³, from the stress": 28.1, "Bader charge, e": -1.09, "host atoms' median Bader charges, e": {"Si": 0.78, "Ru": -0.79}}, "search": {"starts": 4, "of which ended in this form": 4}, "doubts": ["Some of these results are doubtful; see the notes after them."], "notes_on_the_results": {"doubts": ["The small cell's value is 25% lower, so the large one's may not have converged.", "Its r²SCAN energy of formation is about 0.6 eV lower than in the small cell, and so may not have converged."]}}, {"defect": "Cl on the Si site", "the added resistivity in the dilute limit, in µΩ·cm per at.%, as a mean over directions": {"r²SCAN": 22.7, "PBEsol": 20.8, "RPBE": 18.9, "LAK": 20.4}, "the methods' range, as % of their mean": 18, "that resistivity from the small cell, in r²SCAN": {"relaxed": 35.2, "with the host's atoms left on their sites": 12.5}, "the relaxed defect, in r²SCAN": {"nearest atoms' distances from it, Å (and those of their sites in the perfect crystal)": ["8 Ru at 2.64 (2.52)", "6 Si at 2.94 (2.91)"], "largest move of a host atom, Å": 0.12, "swelling of the crystal at a fixed number of sites, Å³, from the stress": 5.0, "Bader charge, e": -0.58, "host atoms' median Bader charges, e": {"Si": 0.78, "Ru": -0.78}}, "search": {"starts": 2, "of which ended in this form": 2}, "doubts": ["Some of these results are doubtful; see the notes after them."], "notes_on_the_results": {"doubts": ["The small cell's value is 55% higher, so the large one's may not have converged.", "In r²SCAN, PBEsol, RPBE and LAK the program warns that the defect's disturbance fills the supercell."]}}, {"defect": "Cl bound to a vacancy on the Ru site", "the added resistivity in the dilute limit, in µΩ·cm per at.%, as a mean over directions": {"r²SCAN": 24.4, "PBEsol": 23.2, "RPBE": 21.8, "LAK": 24.7}, "the methods' range, as % of their mean": 12, "that resistivity from the small cell, in r²SCAN": {"relaxed": 22.5, "with the host's atoms left on their sites": 18.1}, "the relaxed defect, in r²SCAN": {"nearest atoms' distances from it, Å (and those of their sites in the perfect crystal)": ["1 Ru at 2.32 (2.13)", "4 Si at 2.33 (2.17)"], "largest move of a host atom, Å": 0.19, "distance from the site's middle, Å": 0.78, "swelling of the crystal at a fixed number of sites, Å³, from the stress": 8.8, "Bader charge, e": -1.02, "host atoms' median Bader charges, e": {"Si": 0.78, "Ru": -0.78}}, "search": {"starts": 2, "of which ended in this form": 2}}], "where it sits": {"about": "Each place's energy over the lowest one's, in eV, with any host atom that it replaces returned to the crystal. Vibrations are left out, and this doesn't say how much dissolves. The energies depend on the host's chemical potentials, and are given at the two outer bounds, where one of its own point defects costs nothing. A compound that forms a second phase first can stop an eV or more short of either. A functional is left out if those defects lack it, or if in it they would form by themselves. A place that is lowest at both bounds is lowest at any composition, and otherwise these don't settle it. From the small cell to the large one, the difference between the host's two chemical potentials moves in r²SCAN by about 0.8 eV at the bound that is rich in Ru and 0.3 eV at the bound that is rich in Si, so these energies may not have converged.", "at the bound that is rich in Ru": {"between the sites": {"r²SCAN": 4.79, "PBEsol": 5.21, "RPBE": 4.61}, "on the Si site": {"r²SCAN": 0.0, "PBEsol": 0.0, "RPBE": 0.0}, "bound to a vacancy on the Ru site": {"r²SCAN": 1.05, "PBEsol": 1.94, "RPBE": 1.51}}, "at the bound that is rich in Si": {"between the sites": {"r²SCAN": 4.47, "PBEsol": 4.82, "RPBE": 4.34}, "on the Si site": {"r²SCAN": 0.41, "PBEsol": 1.16, "RPBE": 0.97}, "bound to a vacancy on the Ru site": {"r²SCAN": 0.0, "PBEsol": 0.0, "RPBE": 0.0}}, "halfway between those": {"between the sites": {"r²SCAN": 4.42, "PBEsol": 4.43, "RPBE": 3.99}, "on the Si site": {"r²SCAN": 0.0, "PBEsol": 0.0, "RPBE": 0.0}, "bound to a vacancy on the Ru site": {"r²SCAN": 0.32, "PBEsol": 0.39, "RPBE": 0.27}}}, "series": ["The resistivity of Cl between the sites in conductors for wiring", "The resistivity of foreign atoms between the sites of RuSi (CsCl type)", "The resistivity of Cl in place of an atom in conductors for wiring", "The resistivity of foreign atoms on the Si site of RuSi (CsCl type)", "The resistivity of foreign atoms on the Ru site of RuSi (CsCl type)"], "structures, in r²SCAN": {"crystal": {"primitive vectors, Å": [[2.9138, 0.0, 0.0], [0.0, 2.9138, 0.0], [0.0, 0.0, 2.9138]], "atoms, Å": ["Si 1.4569 1.4569 1.4569", "Ru 0 0 0"], "supercell, in primitive vectors": [[3, 3, 3], [-3, 3, -3], [-3, -3, 3]]}, "Cl between the sites": {"place in the crystal, Å": [0.0, 1.457, 1.457], "nearest atoms, from there": ["Cl 0 0 0", "Si -2.106 0 0", "Si 2.106 0 0", "Ru 0 -1.708 -1.708", "Ru 0 -1.708 1.708", "Ru 0 1.708 -1.708", "Ru 0 1.708 1.708", "Si -1.386 0 2.94", "Si -1.386 2.94 0", "Si 1.386 0 2.94", "Si 1.386 0 -2.94", "Si 1.386 2.94 0", "Si 1.386 -2.94 0", "Si -1.386 -2.94 0", "Si -1.386 0 -2.94", "Ru 2.919 -1.509 -1.509", "Ru 2.919 1.509 -1.509", "Ru 2.919 -1.509 1.509", "Ru -2.919 -1.509 -1.509", "Ru -2.919 -1.509 1.509", "Ru -2.919 1.509 -1.509", "Ru -2.919 1.509 1.509", "Ru 2.919 1.509 1.509"]}, "Cl on the Si site": {"place in the crystal, Å": [1.457, 1.457, 1.457], "nearest atoms, from there": ["Cl 0 0 0", "Ru 1.526 -1.526 -1.526", "Ru 1.526 1.526 -1.526", "Ru 1.526 -1.526 1.526", "Ru -1.526 -1.526 -1.526", "Ru -1.526 -1.526 1.526", "Ru -1.526 1.526 -1.526", "Ru -1.526 1.526 1.526", "Ru 1.526 1.526 1.526", "Si 2.943 0 0", "Si -2.943 0 0", "Si 0 0 2.943", "Si 0 0 -2.943", "Si 0 2.943 0", "Si 0 -2.943 0", "Si 0 2.912 -2.912", "Si 0 -2.912 2.912", "Si 0 -2.912 -2.912", "Si 2.912 2.912 0", "Si 2.912 -2.912 0", "Si 2.912 0 2.912", "Si 2.912 0 -2.912", "Si -2.912 0 2.912", "Si -2.912 2.912 0", "Si 0 2.912 2.912", "Si -2.912 -2.912 0", "Si -2.912 0 -2.912"]}, "Cl bound to a vacancy on the Ru site": {"place in the crystal, Å": [0.0, 0.0, 0.0], "nearest atoms, from there": ["Cl 0 0.783 0", "Si 1.417 -1.421 -1.417", "Si 1.417 -1.421 1.417", "Si -1.417 -1.421 -1.417", "Si -1.417 -1.421 1.417", "Si -1.578 1.465 1.578", "Si 1.578 1.465 1.578", "Si 1.578 1.465 -1.578", "Si -1.578 1.465 -1.578", "Ru 0 -2.896 0", "Ru 3.012 -0.053 0", "Ru -3.012 -0.053 0", "Ru 0 -0.053 3.012", "Ru 0 -0.053 -3.012", "Ru 0 3.103 0", "Ru 0 2.915 -2.919", "Ru 2.919 2.915 0", "Ru -2.919 2.915 0", "Ru 0 2.915 2.919", "Ru 0 -2.935 2.923", "Ru 0 -2.935 -2.923", "Ru 2.923 -2.935 0", "Ru -2.923 -2.935 0", "Ru 2.937 -0.003 2.937", "Ru 2.937 -0.003 -2.937", "Ru -2.937 -0.003 2.937", "Ru -2.937 -0.003 -2.937"]}}, "run_times": ["r²SCAN relaxation of the perfect crystal in our DFT code (2 atoms): 6 s on 8 vCPUs (AMD EPYC).", "r²SCAN relaxations from several starts, without symmetry, in our DFT code, 3 runs (64 to 65 atoms): 451 to 1,576 s each on 16 vCPUs (AMD EPYC, Intel Xeon, Intel Xeon 6975P-C).", "r²SCAN relaxation in our DFT code, 4 runs (216 to 217 atoms): 123 to 734 s each on 16 vCPUs (AMD EPYC, Intel Xeon 6975P-C).", "r²SCAN search for lower electronic states in our DFT code, 3 runs (64 to 65 atoms): 309 to 730 s each on 16 vCPUs (AMD EPYC, Intel Xeon, Intel Xeon 6975P-C).", "PBEsol stresses of the perfect crystal, for its volume, in our DFT code (2 atoms): 8 s on 8 vCPUs (AMD EPYC).", "PBEsol search for lower electronic states in our DFT code, 3 runs (64 to 65 atoms): 148 to 332 s each on 16 vCPUs (AMD EPYC 9755, Intel Xeon 6975P-C, Intel Xeon Platinum 8488C).", "RPBE stresses of the perfect crystal, for its volume, in our DFT code (2 atoms): 8 s on 8 vCPUs (AMD EPYC).", "RPBE search for lower electronic states in our DFT code, 3 runs (64 to 65 atoms): 69 to 239 s each on 16 vCPUs (AMD EPYC, Intel Xeon 6975P-C).", "r²SCAN residual resistivity in our DFT code, 8 runs (64 to 217 atoms): 102 to 1,023 s each on 16 vCPUs (AMD EPYC, AMD EPYC 9755, Intel Xeon).", "PBEsol residual resistivity in our DFT code, 3 runs (216 to 217 atoms): 313 to 496 s each on 16 vCPUs (AMD EPYC 9R45, Intel Xeon).", "RPBE residual resistivity in our DFT code, 3 runs (216 to 217 atoms): 318 to 458 s each on 16 vCPUs (AMD EPYC 9R45, Intel Xeon 6975P-C).", "LAK stresses of the perfect crystal, for its volume, in our DFT code (2 atoms): 13 s on 8 vCPUs (AMD EPYC).", "LAK residual resistivity in our DFT code, 3 runs (216 to 217 atoms): 345 to 666 s each on 16 vCPUs (AMD EPYC, AMD EPYC 9755, Intel Xeon).", "r²SCAN single point on the perfect supercell in our DFT code, 2 runs (64 to 216 atoms): 9 to 50 s each on 16 vCPUs (AMD EPYC, Intel Xeon).", "PBEsol single point on the perfect supercell in our DFT code (216 atoms): 47 s on 16 vCPUs (Intel Xeon).", "RPBE single point on the perfect supercell in our DFT code (216 atoms): 43 s on 16 vCPUs (Intel Xeon Platinum 8488C).", "r²SCAN stresses of the perfect crystal, for its volume, in our DFT code (2 atoms): 15 s on 8 vCPUs (AMD EPYC)."]}